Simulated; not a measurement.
{"formula": "MnFeNiAl", "space_group": "F-43m", "property": "relaxed structure and formation energy", "method": {"name": "r²SCAN", "program": "dft", "known_error": "On magnetic metals in our tests, it missed measured formation enthalpies by 0.08 eV per atom and volumes by 2% on average. Its competing phases and elements may have used any of our builds. Put on one zero, their energies agreed within 0.13 meV per atom in nine of ten, but about one magnetic run in fifty ended in another state."}, "notes": ["A learned potential took the relaxation's first steps, and DFT finished it. No distortion of lower symmetry was looked for, except any that an order of spins or orbitals brings, so the crystal may be unstable against one.", "The hull is built from a list of measured and predicted phases of these elements, in the same method. Most of those were relaxed by a learned potential and then loosely by DFT, which in a few left the potential's cell as it was.", "In our tests the cohesive energies of 22 transition metals missed by 0.4 eV per atom on average, and a compound carries its elements' errors in proportion.", "The states at the Fermi level are averaged over about 0.1 eV.", "Our list of phases has no other structure of this formula, so none was compared.", "r²SCAN puts the magnetic metals Cr, Fe and Co too low in energy beside many of their compounds, so one that has been made can seem unstable, most of all where that element is among its competing phases. In our tests, the formation energies of CoSb, Co₂P, Zr₂Co, HfCo₂, FeGe, FeSi and Cr₃Si lay about 0.1 to 0.2 eV per atom above measured ones, but those of Pt's alloys with Cr or Fe (CrPt₃, FePt, FePt₃ and Fe₃Pt) lay about as far below.", "r²SCAN can give a metal moments that are too large, or that the real one lacks, and can choose the wrong order."], "caution": "Some of these results are doubtful; see the notes after them.", "values": {"formation_energy_eV_per_atom": -0.263, "energy_above_hull_meV_per_atom": 86, "cohesive_energy_eV_per_atom": 4.3, "band_gap_eV": 0.0, "states_at_fermi_level_per_eV_per_atom": 0.47, "unenhanced_sommerfeld_coefficient_mJ_per_K2_per_mol_of_atoms": 1.1, "density_g_per_cm3": 6.92, "volume_Å3_per_atom": 11.78, "magnetic_order": "ferrimagnetic", "kind_of_order_is_decided_in_this_method": true, "net_moment_μB_per_formula_unit": 3.68, "dimensions_of_bonding": 3, "is_polar": false, "nearest_neighbours_Å": {"Fe–Al": 2.48, "Mn–Fe": 2.48, "Mn–Ni": 2.48}, "neighbours": {"Mn": "4 Fe at 2.48 Å, 4 Ni at 2.48 Å and 6 Al at 2.87 Å", "Fe": "4 Mn at 2.48 Å, 4 Al at 2.48 Å and 6 Ni at 2.87 Å", "Ni": "4 Mn at 2.48 Å, 4 Al at 2.48 Å and 6 Fe at 2.87 Å", "Al": "4 Fe at 2.48 Å, 4 Ni at 2.48 Å and 6 Mn at 2.87 Å"}, "lowest_mixture_of_other_formulas": [{"formula": "Mn2NiAl", "space_group": "P4/nmm", "share_of_atoms": 0.4, "formation_energy_eV_per_atom": -0.346, "structure_is_from": "our own calculations"}, {"formula": "Fe5Al", "space_group": "C2/m", "share_of_atoms": 0.3, "formation_energy_eV_per_atom": -0.138, "structure_is_by_analogy": true}, {"formula": "Ni2MnAl", "space_group": "I4/mmm", "share_of_atoms": 0.2, "formation_energy_eV_per_atom": -0.505, "structure_is_by_analogy": true}, {"formula": "NiAl", "space_group": "Pm-3m", "share_of_atoms": 0.1, "formation_energy_eV_per_atom": -0.676, "structure_is_from": "the Materials Project"}], "energy_above_that_mixture_meV_per_atom": 86}, "structure": {"cell": {"a": 5.734}, "sites": [["Mn", "4a", 0, 0, 0], ["Fe", "4c", 0.25, 0.25, 0.25], ["Ni", "4d", 0.75, 0.75, 0.75], ["Al", "4b", 0.5, 0.5, 0.5]], "relaxed_in": "r²SCAN", "before_relaxation": {"source": "a calculated one from the Open Quantum Materials Database", "space_group": "F-43m", "cell": {"a": 5.709}, "sites": [["Mn", "4a", 0, 0, 0], ["Fe", "4c", 0.25, 0.25, 0.25], ["Ni", "4d", 0.75, 0.75, 0.75], ["Al", "4b", 0.5, 0.5, 0.5]]}}, "notes_on_the_results": {"notes": ["The formation energy is relative to antiferromagnetic δ-Mn (lower in r²SCAN than its usual form), ferromagnetic bcc Fe, ferromagnetic fcc Ni and fcc Al.", "In its magnetic order, a distortion shifts atoms by up to 0.04 Å, which is averaged out in the structure that is given."]}, "run_times": {"relaxation_and_ground_state": ["The learned potential PET-OMat, first guess at the structure, which DFT may not use (4 atoms): 9 s on 4 vCPUs (AMD EPYC).", "r²SCAN single point, 16 runs (spin-polarised): from 7 s (4 atoms, 6×6×6 k-mesh) to 43 s (8 atoms, 864 k-points) on 4 vCPUs (AMD EPYC), summing to 4.7 min.", "r²SCAN single point, 5 runs (spin-polarised): from 10 s (16 atoms, 256 k-points, light settings) to 28 s (16 atoms, 432 k-points) on 16 vCPUs (AMD EPYC), summing to 94 s.", "r²SCAN relaxation, 3 runs (4 atoms, 9×9×9 k-mesh, spin-polarised): from 10 s (4 steps) to 12 s (7 steps) on 4 vCPUs (AMD EPYC), summing to 33 s.", "r²SCAN relaxation, 11 runs (spin-polarised): from 9 s (8 atoms, 392 k-points, 2 steps) to 36 s (16 atoms, 210 k-points, 7 steps) on 16 vCPUs (AMD EPYC), summing to 3.1 min.", "r²SCAN single point, 2 runs (4 atoms, 1,024 k-points, spin-polarised, light settings): 12 to 19 s each on 4 vCPUs (AMD EPYC).", "r²SCAN single point with band energies (16 atoms, 1,372 k-points, bands at 55 k-points, spin-polarised): 24 s on 16 vCPUs (AMD EPYC).", "Together these used 1.7 vCPU-hours."]}}